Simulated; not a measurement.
{"material": "amorphous SiO₂/largely crystalline HfO₂ with an oxide layer of 50% Nb and 50% W", "family": "dipole layers between amorphous silica and largely crystalline hafnia", "design": {"dopant": "W", "codopant": "Nb", "share": 50}, "added_cations_1e14_per_cm2": {"Nb": 3.63, "W": 3.63}, "method": "Learned potentials made this structure. NEP89 quenched the two films, and PET-MAD relaxed them, and then, with every mass set to 25 u, melted the middle of the stack at 5000 K, held it at 3200 K for 4.5 ps, cooled it to 1400 K in 9 ps and then to 100 K, and relaxed it. r²SCAN at 500 eV (PAW, Γ point, dipole correction) then relaxed it for up to 12 steps, towards 0.12 eV/Å. Atoms tagged 0 stayed where the potentials put them, and those tagged 2 moved as one body. The undoped stacks' and crystalline oxides' values were calculated beforehand in the DFT code, with the same PAW files. A threshold shift is the vacuum step of a blank, which is the same stack with a layer of HfO₂, less this stack's.", "check_against_measurements": "This method missed its check: for six elements, differences between mean shifts were 0.32 V off, where 0.25 was allowed and predicting no change gives 0.44. That supports a large change's direction, and not its size. The other quantities are unchecked. No measured shift was compared for Nb. No measured shift was compared for W.", "limits": "There is no silicon channel, gate metal or fixed charge, and the layer was put at the interface by hand. The potentials have no explicit long-range electrostatics. PET-MAD's energies favour large dipoles more than r²SCAN's do, so it probably exaggerates differences between layers. The slab's free faces can set its gap. The melt's height is fixed by an assumed volume for each oxide, which the added thickness mostly repeats.", "note": "This is one small glass. Its step scatters from glass to glass by 0.6 to 1.2 V, depending on the layer, so only the mean of many is a prediction. A state's shares are as the DFT code divides it among the atoms, and another division would give other shares.", "zero_of_the_shifts": "The blank only adds HfO₂ to HfO₂, which should shift nothing, yet its vacuum step lies 0.26 ± 0.05 V from that of the stack with no layer, for an unknown cause. So the zero of these shifts is unsure by about that much, and those from the blank were mostly more negative than the measured ones. This layer's mean shift is negative from the blank and positive from the stack with no layer, so the calculation doesn't show which way it moves a threshold.", "threshold_shift_of_all_cells_V": {"mean": -0.251, "standard_error": 0.067, "cells": 125, "mean_from_the_stack_with_no_layer": 0.015}, "r2SCAN": {"vacuum_step_hafnia_less_silica_eV": -1.562, "slab_gap_eV": 3.1, "highest_filled_state_shares": {"Si": 0.0, "O": 0.94, "Hf": 0.05, "Nb": 0.0, "W": 0.01}, "lowest_empty_state_shares": {"Si": 0.0, "O": 0.33, "Hf": 0.05, "Nb": 0.5, "W": 0.12}, "threshold_shift_V": -0.459, "largest_force_left_eV_per_angstrom": 0.106, "dopants": {"Nb": {"effective_coordination_number": 5.36, "oxygen_bond_angstrom": 1.955, "share_of_its_oxygens_on_Si": 0.18, "share_of_its_oxygens_on_Hf": 0.55}, "W": {"effective_coordination_number": 4.29, "oxygen_bond_angstrom": 1.815, "share_of_its_oxygens_on_Si": 0.11, "share_of_its_oxygens_on_Hf": 0.5}}, "Si_O_Si_bridges": 45, "oxygens_on_one_Si": 6, "O_O_bonds": 0}, "structure_from_the_learned_potentials": {"cell_angstrom": [10.5, 10.5, 30.0], "elements": "Si O O Si O O Si O O O O O O O O O O O Si Si O Si O O O O Si Si O O Si O O Si Si O Si O Si Si O O O O Si Si O O O O O O O Si Si O O O Si Si Si O O Si O O O Si O O O Si O Hf Hf O Hf O O O Hf O O Hf O O O O O O Hf Hf Hf O O O O Hf O Hf Hf O O Hf Hf O O Hf O Hf Hf O Hf O Hf O Hf O O O O O Hf O O Hf O O O Hf O O O O O O O O O O O Hf O Hf O O O Nb W O O W O O O O O O O Nb W O Nb O Nb O O O W O O O O O", "tags": "110110010111001001101111011001000100010100000111100100100011011010001010111222122112212221121211222211121221122221121111221122121121211221221112111111111111111111111111111111", "positions_angstrom": [[4.021, 9.768, 11.375], [3.309, 6.794, 9.632], [6.627, 9.704, 5.316], [9.354, 1.558, 11.519], [7.645, 6.5, 12.181], [6.718, 4.893, 7.509], [4.509, 2.993, 8.222], [5.882, 2.939, 9.091], [7.6, 8.615, 7.607], [0.119, 0.639, 12.033], [5.754, 6.609, 10.365], [6.733, 9.561, 9.988], [5.556, 5.339, 5.172], [1.045, 4.351, 5.833], [4.003, 9.773, 9.762], [8.348, 3.036, 8.173], [1.243, 9.675, 5.446], [7.564, 4.726, 10.087], [0.364, 7.582, 12.159], [0.204, 8.68, 6.223], [4.138, 8.191, 11.762], [6.804, 10.23, 11.474], [2.681, 10.454, 11.96], [1.642, 7.499, 13.149], [4.457, 6.346, 7.292], [7.884, 0.914, 11.568], [4.263, 6.81, 10.926], [7.862, 9.688, 6.392], [9.864, 2.401, 6.136], [0.405, 4.215, 10.692], [4.021, 10.445, 8.332], [7.293, 3.114, 5.724], [2.915, 6.08, 5.199], [0.645, 2.921, 9.773], [3.371, 5.82, 8.354], [4.822, 3.277, 6.643], [7.117, 3.914, 8.753], [9.208, 9.58, 9.636], [1.555, 5.878, 6.088], [7.293, 6.232, 10.614], [3.652, 4.265, 8.772], [3.831, 10.454, 5.212], [1.917, 5.953, 7.67], [3.85, 1.557, 8.422], [6.113, 4.17, 6.171], [1.49, 0.661, 11.134], [8.154, 7.252, 9.717], [9.596, 8.354, 12.852], [5.291, 0.16, 11.836], [1.891, 1.73, 6.065], [5.171, 9.845, 7.35], [1.858, 2.141, 10.58], [8.015, 0.734, 6.881], [0.844, 2.901, 6.569], [8.064, 7.861, 12.994], [9.223, 9.119, 5.714], [2.683, 10.059, 7.496], [0.941, 3.118, 8.183], [0.256, 9.149, 9.434], [7.888, 8.758, 9.19], [2.395, 0.167, 6.01], [3.891, 5.487, 11.769], [7.154, 9.084, 12.54], [8.362, 2.306, 6.702], [1.233, 10.367, 9.749], [4.749, 7.971, 5.293], [0.517, 7.113, 5.831], [4.431, 6.442, 5.678], [0.624, 8.065, 10.619], [0.293, 8.938, 7.83], [9.804, 1.999, 10.022], [5.069, 9.499, 5.751], [9.113, 3.877, 17.432], [6.484, 2.083, 20.723], [0.146, 9.501, 17.057], [3.724, 9.075, 23.008], [4.842, 7.326, 23.297], [6.207, 0.323, 24.77], [5.169, 3.816, 21.147], [3.723, 5.58, 23.009], [4.84, 0.325, 23.295], [8.152, 9.06, 19.315], [3.418, 8.834, 14.746], [7.505, 9.069, 24.398], [3.724, 2.077, 23.007], [7.698, 3.813, 21.027], [8.975, 5.572, 23.009], [6.251, 2.069, 22.811], [8.65, 0.319, 24.82], [2.375, 3.826, 20.864], [1.256, 5.548, 20.692], [2.257, 9.073, 24.402], [6.481, 5.579, 20.728], [3.4, 3.827, 24.821], [7.822, 2.225, 19.135], [10.308, 5.432, 19.315], [8.649, 3.818, 24.819], [4.839, 3.828, 23.295], [8.654, 7.321, 24.826], [7.502, 2.068, 24.396], [2.606, 5.09, 16.926], [5.182, 9.165, 19.239], [2.776, 9.109, 19.183], [2.254, 2.076, 24.397], [3.889, 7.351, 19.47], [0.958, 3.826, 24.771], [8.976, 9.069, 23.008], [1.217, 9.037, 20.574], [1.896, 3.009, 16.595], [10.094, 7.321, 23.3], [10.09, 3.82, 23.296], [1.005, 9.064, 22.818], [7.505, 5.57, 24.398], [7.615, 0.392, 20.875], [6.626, 9.071, 20.705], [3.406, 7.328, 24.828], [1.218, 2.078, 20.675], [0.185, 8.463, 18.825], [5.068, 5.644, 19.328], [2.481, 0.344, 20.877], [6.253, 9.067, 22.814], [6.212, 7.321, 24.771], [3.95, 3.815, 19.421], [2.804, 7.177, 16.803], [6.208, 3.824, 24.769], [2.254, 5.576, 24.401], [10.385, 0.228, 20.967], [1.001, 2.069, 22.813], [5.107, 0.284, 21.166], [8.999, 0.539, 19.291], [6.252, 5.571, 22.813], [4.121, 4.019, 17.461], [1.002, 5.57, 22.815], [2.572, 5.567, 18.973], [9.058, 0.003, 17.337], [3.4, 0.327, 24.82], [8.974, 2.068, 23.005], [5.094, 7.392, 21.142], [0.963, 7.32, 24.776], [0.959, 0.325, 24.77], [10.35, 7.364, 21.106], [9.053, 7.206, 19.39], [2.403, 7.287, 20.853], [10.09, 0.32, 23.296], [8.967, 6.813, 17.125], [5.147, 5.859, 14.176], [9.722, 4.874, 14.503], [9.022, 3.858, 19.589], [2.108, 1.346, 17.225], [0.645, 8.26, 15.512], [7.616, 7.587, 14.543], [6.384, 6.418, 15.322], [2.566, 2.126, 19.075], [10.332, 3.826, 21.196], [10.253, 2.312, 19.296], [1.699, 3.933, 13.146], [10.242, 6.098, 12.093], [3.716, 0.578, 17.437], [1.328, 0.338, 15.946], [3.548, 4.631, 13.414], [2.274, 7.621, 15.04], [7.362, 5.019, 15.794], [10.487, 4.355, 12.641], [2.696, 5.654, 14.896], [3.93, 0.236, 19.557], [9.311, 2.874, 12.482], [0.969, 0.368, 18.384], [7.627, 7.267, 20.928], [9.395, 5.229, 16.325], [5.648, 7.088, 16.718], [4.395, 3.179, 13.687], [5.02, 1.958, 19.333], [0.629, 5.4, 16.672], [7.855, 5.455, 19.196]]}, "structure_after_r2SCAN": {"cell_angstrom": [10.5, 10.5, 30.0], "elements": "Si O O Si O O Si O O O O O O O O O O O Si Si O Si O O O O Si Si O O Si O O Si Si O Si O Si Si O O O O Si Si O O O O O O O Si Si O O O Si Si Si O O Si O O O Si O O O Si O Hf Hf O Hf O O O Hf O O Hf O O O O O O Hf Hf Hf O O O O Hf O Hf Hf O O Hf Hf O O Hf O Hf Hf O Hf O Hf O Hf O O O O O Hf O O Hf O O O Hf O O O O O O O O O O O Hf O Hf O O O Nb W O O W O O O O O O O Nb W O Nb O Nb O O O W O O O O O", "tags": "110110010111001001101111011001000100010100000111100100100011011010001010111222122112212221121211222211121221122221121111221122121121211221221112111111111111111111111111111111", "positions_angstrom": [[4.051, 9.766, 11.371], [3.309, 6.778, 9.646], [6.627, 9.704, 5.316], [9.381, 1.543, 11.509], [7.591, 6.534, 12.151], [6.718, 4.893, 7.509], [4.509, 2.993, 8.222], [5.88, 2.944, 9.093], [7.6, 8.615, 7.607], [0.133, 0.607, 12.021], [5.81, 6.701, 10.224], [6.757, 9.555, 9.998], [5.556, 5.339, 5.172], [1.045, 4.351, 5.833], [4.017, 9.77, 9.758], [8.348, 3.036, 8.173], [1.243, 9.675, 5.446], [7.566, 4.743, 10.077], [0.349, 7.521, 12.111], [0.204, 8.68, 6.223], [4.203, 8.188, 11.747], [6.822, 10.246, 11.474], [2.702, 10.426, 11.963], [1.653, 7.401, 13.064], [4.457, 6.346, 7.292], [7.9, 0.932, 11.556], [4.345, 6.83, 10.876], [7.862, 9.688, 6.392], [9.864, 2.401, 6.136], [0.444, 4.209, 10.638], [4.021, 10.445, 8.332], [7.293, 3.114, 5.724], [2.915, 6.08, 5.199], [0.668, 2.889, 9.76], [3.371, 5.82, 8.354], [4.822, 3.277, 6.643], [7.117, 3.914, 8.753], [9.222, 9.615, 9.623], [1.555, 5.878, 6.088], [7.319, 6.265, 10.567], [3.652, 4.265, 8.772], [3.831, 10.454, 5.212], [1.917, 5.953, 7.67], [3.85, 1.557, 8.422], [6.113, 4.17, 6.171], [1.512, 0.63, 11.135], [8.235, 7.27, 9.709], [9.608, 8.313, 12.829], [5.308, 0.18, 11.824], [1.891, 1.73, 6.065], [5.171, 9.845, 7.35], [1.876, 2.107, 10.569], [8.015, 0.734, 6.881], [0.844, 2.901, 6.569], [8.06, 7.868, 12.978], [9.223, 9.119, 5.714], [2.683, 10.059, 7.496], [0.941, 3.118, 8.183], [0.258, 9.141, 9.429], [7.913, 8.769, 9.186], [2.395, 0.167, 6.01], [4.118, 5.475, 11.725], [7.182, 9.124, 12.558], [8.362, 2.306, 6.702], [1.26, 10.334, 9.754], [4.749, 7.971, 5.293], [0.517, 7.113, 5.831], [4.431, 6.442, 5.678], [0.608, 8.029, 10.584], [0.293, 8.938, 7.83], [9.827, 1.976, 10.009], [5.069, 9.499, 5.751], [9.181, 3.796, 17.303], [6.531, 2.01, 20.546], [0.17, 9.485, 16.9], [3.791, 9.002, 22.832], [4.909, 7.254, 23.12], [6.274, 0.251, 24.593], [5.23, 3.737, 20.969], [3.79, 5.507, 22.832], [4.906, 0.252, 23.118], [8.171, 8.989, 19.144], [3.422, 8.807, 14.632], [7.572, 8.996, 24.221], [3.791, 2.005, 22.83], [7.758, 3.744, 20.879], [9.042, 5.5, 22.832], [6.318, 1.996, 22.634], [8.716, 0.246, 24.643], [2.432, 3.745, 20.72], [1.318, 5.474, 20.514], [2.324, 9.001, 24.225], [6.526, 5.516, 20.552], [3.467, 3.754, 24.644], [7.856, 2.162, 18.975], [10.343, 5.371, 19.171], [8.716, 3.745, 24.642], [4.906, 3.755, 23.118], [8.721, 7.248, 24.649], [7.569, 1.996, 24.219], [2.666, 4.985, 16.761], [5.227, 9.112, 19.043], [2.818, 9.035, 18.992], [2.321, 2.003, 24.22], [3.946, 7.283, 19.248], [1.025, 3.753, 24.594], [9.043, 8.996, 22.831], [1.278, 8.96, 20.396], [1.922, 2.967, 16.392], [10.16, 7.248, 23.124], [10.156, 3.748, 23.119], [1.072, 8.991, 22.641], [7.572, 5.497, 24.221], [7.669, 0.322, 20.716], [6.667, 8.997, 20.529], [3.473, 7.255, 24.651], [1.268, 2.005, 20.493], [0.21, 8.442, 18.668], [5.097, 5.561, 19.171], [2.556, 0.288, 20.686], [6.32, 8.994, 22.637], [6.279, 7.248, 24.594], [3.991, 3.736, 19.263], [2.921, 7.1, 16.677], [6.275, 3.751, 24.592], [2.321, 5.503, 24.224], [10.452, 0.158, 20.794], [1.068, 1.996, 22.636], [5.163, 0.197, 20.985], [9.036, 0.478, 19.136], [6.319, 5.498, 22.636], [4.19, 3.934, 17.3], [1.069, 5.497, 22.638], [2.602, 5.452, 18.801], [9.081, -0.036, 17.188], [3.467, 0.254, 24.643], [9.041, 1.995, 22.828], [5.154, 7.339, 20.943], [1.03, 7.247, 24.599], [1.026, 0.253, 24.594], [10.42, 7.304, 20.931], [9.095, 7.152, 19.238], [2.469, 7.208, 20.646], [10.157, 0.247, 23.119], [9.004, 6.773, 17.012], [5.176, 5.852, 14.232], [9.798, 4.854, 14.435], [9.068, 3.791, 19.441], [2.159, 1.307, 17.036], [0.699, 8.172, 15.431], [7.642, 7.585, 14.534], [6.448, 6.401, 15.342], [2.576, 2.101, 18.87], [10.389, 3.753, 21.019], [10.289, 2.236, 19.137], [1.802, 3.918, 13.002], [10.174, 6.061, 12.018], [3.758, 0.52, 17.268], [1.361, 0.304, 15.769], [3.644, 4.6, 13.327], [2.324, 7.555, 14.943], [7.424, 4.978, 15.723], [10.566, 4.337, 12.567], [2.702, 5.587, 14.769], [3.986, 0.153, 19.365], [9.379, 2.867, 12.46], [1.034, 0.319, 18.205], [7.683, 7.196, 20.773], [9.469, 5.182, 16.238], [5.748, 7.038, 16.782], [4.47, 3.156, 13.667], [5.05, 1.874, 19.17], [0.69, 5.386, 16.61], [7.891, 5.383, 19.034]]}, "run_times": ["melt and quench of 2 cells with the learned potential PET-MAD, 64 runs (174 atoms): 2,181 to 5,642 s each on 4 vCPUs (AMD EPYC, Intel Xeon).", "r²SCAN relaxation, 128 runs (174 atoms): 111 to 949 s each on 16 vCPUs (AMD EPYC, Intel Xeon).", "HSE06 single point, 4 runs (174 atoms): 442 to 530 s each on 16 vCPUs (AMD EPYC)."]}